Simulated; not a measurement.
{"formula": "Nb7Rh", "space_group": "R-3m", "property": "orbital make-up of the electronic states", "method": {"name": "r²SCAN, with Löwdin's projections of the states", "program": "our DFT code", "known_error": "In our tests on 61 crystals, our DFT code and VASP agreed within 0.05 eV on a centre and 1 point on a share nine times in ten, but another choice of orbitals often changes a share by 10 to 60% of itself, and typically moves a centre by 0.1 eV, or by 0.3 for an early metal's d and 0.7 for a metal's p."}, "notes": ["Our DFT code projects the states on free atoms' orbitals, made orthogonal by Löwdin's method, and our own script averages over energy, so counts and shares are approximate.", "A shell's centre is the mean energy of the middle 80% of its filled states, over all its element's atoms, and its marks are the means around their 10% and 90% points. Its count includes its share of the bonds, so a formally empty shell has one too.", "Energies are from the Fermi level, and states are counted down to −12 eV, or −17 for Nb 4d. A shell may have gaps between its marks, so its centre is a mean and needn't be a level. Weight in a distant band can pull a mark far out, and the centre too.", "Densities of states are of both spins, and are converged to about 5%, except beside narrow peaks and in dips. Those at the Fermi level are averaged over about 0.1 eV, so beside a steep edge they take in its tail.", "The rest of the states lies in shells that aren't named, such as most elements' outer s, or in no orbital, as between the atoms. Most metals' empty p shells aren't projected on, so their neighbours' counts and shares take in part of that weight."], "structure": {"cell": {"a": 9.272, "c": 11.206}, "sites": [["Nb", "6c", 0, 0, 0.1263], ["Nb", "18h", 0.1637, 0.8363, 0.458], ["Nb", "18h", 0.1664, 0.8336, 0.958], ["Rh", "6c", 0, 0, 0.3676]], "relaxed_in": "r²SCAN", "starting_structure": "a calculated one from the Alexandria database"}, "values": {"filled_shells": {"Nb 4d": {"electrons_per_atom": 4.2, "centre_eV": -1.86, "lower_mark_eV": -3.7, "upper_mark_eV": -0.4}, "Rh 4d": {"electrons_per_atom": 8.1, "centre_eV": -3.08, "lower_mark_eV": -4.1, "upper_mark_eV": -1.3}}, "states_at_the_fermi_level_per_eV_per_atom": 0.74, "mean_states_per_eV_per_atom_in_ranges_from_the_fermi_level": {"−1.5 to 0 eV": 1.26, "−0.3 to 0 eV": 0.99, "0 to 0.3 eV": 0.61, "0 to 1.5 eV": 0.75}, "shares_at_the_fermi_level_percent": {"Nb 4d": 78, "Rh 4d": 6, "the rest": 16}, "states_at_the_fermi_level_per_eV_per_atom_of_its_element": {"Nb 4d": 0.66, "Rh 4d": 0.35}}, "ground_state": {"method": "r²SCAN", "program": "our DFT code", "energy_above_hull_meV_per_atom": 14, "magnetic_order": "none"}, "notes_on_the_results": {"notes": ["Within 1.5 eV of the Fermi level the density of states, per eV and atom and averaged over about 0.1 eV, is highest (1.46) at −0.55 eV. Within 1.5 eV of the Fermi level it is lowest (0.54) at +1.00 eV."]}, "run_times": {"this_property": ["Our DFT code, r²SCAN single point with density of states (16 atoms, 6×6×6 k-mesh, 10×10×10 k-mesh for the density of states): 30 s on 16 vCPUs (AMD EPYC)."]}}